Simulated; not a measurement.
{"formula": "BaPd3Sn", "space_group": "Imma", "property": "plasma frequency and Fermi velocity", "method": {"name": "r²SCAN", "program": "The DFT code and BoltzTraP2 26.3.1", "known_error": "In our tests on 28 metals, its plasma frequencies missed the measured ones by 13% in the median and were mostly too high, most of all in the magnets Fe and FeSn, at 1.7 and 2.6 times the measured."}, "notes": ["BoltzTraP2 interpolated the bands from 998 irreducible k-points. The sums over the Fermi surface are at 300 K, without spin–orbit coupling. The plasma frequency is Drude's, unscreened. All electrons are taken to have one mean free path λ, which isn't calculated. Correlations that make electrons heavier are left out."], "structure": {"cell": {"a": 5.75, "b": 9.518, "c": 8.79}, "sites": [["Ba", "4e", 0, 0.25, 0.4532], ["Pd", "4e", 0, 0.25, 0.8608], ["Pd", "8g", 0.25, 0.5287, 0.25], ["Sn", "4a", 0, 0, 0]], "relaxed_in": "r²SCAN", "starting_structure": "a calculated one from the Alexandria database"}, "values": {"plasma_frequency_eV": 3.34, "rms_fermi_velocity_1e5_m_per_s": 4.93, "resistivity_times_mean_free_path_1e-16_ohm_m2": 23.1, "lowest_plasma_frequency_eV": 3.3, "highest_plasma_frequency_eV": 3.41, "resistivity_times_mean_free_path_along_best_axis_1e-16_ohm_m2": 21.8, "resistivity_times_mean_free_path_along_worst_axis_1e-16_ohm_m2": 24.0}, "ground_state": {"method": "r²SCAN", "program": "dft", "energy_above_hull_meV_per_atom": 35, "magnetic_order": "none"}, "notes_on_the_results": {"notes": ["The plasma frequency is 3.41 eV along a, 3.32 along c and 3.30 along b, with a root mean square of 3.34. On their own k-mesh, these sums have 0.42 states per eV and atom at the Fermi level.", "The resistivity times λ is 21.8 × 10⁻¹⁶ Ω m² along b, 23.7 along c and 24.0 along a, with a harmonic mean of 23.1."]}, "run_times": {"this_property": ["r²SCAN single point with band energies (10 atoms, 180 k-points, bands at 59 k-points): 14 s on 4 vCPUs (AMD EPYC).", "r²SCAN single point with band energies, 6 runs (10 atoms, 180 k-points): from 16 s (bands at 144 k-points) to 35 s (bands at 998 k-points) on 16 vCPUs (AMD EPYC), summing to 2.5 min.", "BoltzTraP2, band interpolation and Boltzmann transport, 4 runs (10 atoms): from 2 s (4 bands, 59 irreducible k-points) to 7 s (5 bands, 998 irreducible k-points) on 4 vCPUs (AMD EPYC), summing to 16 s.", "Together these used 43 vCPU-minutes."]}}